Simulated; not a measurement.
{"material": "amorphous Ga₀.₇Al₀.₃O₁.₀₉N₀.₂₇ on GaN", "family": "amorphous insulators on GaN and silicon carbide", "design": {"channel": "GaN", "host": "Ga", "guest": "Al", "share": 0.3, "nitrogen": 0.2}, "what": "one cell of amorphous Ga₀.₇Al₀.₃O₁.₀₉N₀.₂₇", "formula": "Al16Ga37N15O57", "method": "Quenched from the melt with the learned potential PET-MAD, which also gave the vibrations, and relaxed with its cell in r²SCAN (our DFT code). The gap with vibrations is from one snapshot, so its difference from the gap at rest is noisy. A gap is at Γ. It passes over one filled level for every 20 anions, and up to as many empty ones that are spread over fewer than ten atoms. The optical permittivity is from r²SCAN in VASP.", "check_against_measurements": {"summary": "Barriers for holes were compared with 18 photoemission values from three groups, mostly of simple oxides on GaN. A change of insulator within one group's values was 0.63 eV off, against 1.03 eV for predicting no change, but among the metal oxides alone it was hardly better than predicting no change. Barriers for electrons failed the same check (1.6 eV off, no better than no change), and oxynitrides, the interface's own dipole and the other properties are unchecked.", "properties": {"barrier for holes": {"bar": "missed, with an error in a change of 0.63 eV, where 0.5 was allowed and predicting no change gives 1.03", "least_change_taken_as_resolved": "0.65 eV"}}, "failed": {"barrier for electrons": "an error in a change of 1.63 eV, against a bar of 0.50 and 1.60 for predicting no change"}}, "known_limit": "Against 12 measured cases on GaN and SiC, ten of this method's conduction edges were within about 0.8 eV, as often high as low. MgO's was about 3 eV too low, and that of an oxide of Al and Ti 1.5 eV too high. So a change in the barrier for electrons between insulators was no better than predicting none.", "caveats": ["By our own rule, a cell is partly crystallised if its cations' strongest Bragg peak is over half a perfect crystal's. Glassy ones have 0.15 to 0.4 of it, and some lie between.", "The hybrid's gaps of these glasses can miss those of real films by about 2 eV either way. Silica's is 9.9 eV against a measured 8.9 (Afanas'ev and Stesmans, 2000), and MgO's barriers on GaN are 2.3 eV for holes and 0.1 for electrons, against a measured 1.2 and 2.8 (Supardan and colleagues, 2019)."], "quench_ps": 14.7, "partly_crystallised": false, "density_g_cm3": 4.641, "optical_permittivity_zz": 3.693, "gap_ev": {"r2scan": 2.645, "hse06": 3.668, "dielectric_dependent_pbe0": 4.591, "dielectric_dependent_pbe0_with_vibrations": 4.365}, "cations": {"Al": {"anions_around": 4.5, "median_bond_angstrom": 1.819}, "Ga": {"anions_around": 4.297, "median_bond_angstrom": 1.908}}, "largest_force_left_ev_angstrom": 0.036, "structure_from_learned_potential": {"lattice_angstrom": [[11.384, 0.0, 0.0], [0.0, 11.384, 0.0], [0.0, 0.0, 11.384]], "sites_fractional": [["Al", 0.9459, 0.4306, 0.0543], ["O", 0.5588, 0.1695, 0.3882], ["O", 0.5829, 0.6431, 0.4444], ["O", 0.6992, 0.1877, 0.8995], ["Ga", 0.8304, 0.9182, 0.641], ["N", 0.1343, 0.8395, 0.3963], ["O", 0.8457, 0.3564, 0.6784], ["Al", 0.3566, 0.4581, 0.2938], ["Ga", 0.7516, 0.1911, 0.2689], ["Ga", 0.9474, 0.3314, 0.802], ["Ga", 0.8147, 0.6921, 0.7752], ["O", 0.1955, 0.1261, 0.7608], ["O", 0.4384, 0.7181, 0.0306], ["Al", 0.2377, 0.984, 0.8157], ["N", 0.2349, 0.2658, 0.5082], ["Ga", 0.6367, 0.7033, 0.0509], ["O", 0.4396, 0.5427, 0.902], ["N", 0.6058, 0.8909, 0.9979], ["O", 0.3056, 0.0485, 0.3968], ["O", 0.7041, 0.1819, 0.6245], ["N", 0.6481, 0.2878, 0.1756], ["Ga", 0.2171, 0.3519, 0.1038], ["O", 0.1244, 0.6516, 0.2669], ["Ga", 0.139, 0.6088, 0.1171], ["O", 0.2912, 0.7214, 0.5342], ["Ga", 0.5053, 0.276, 0.2617], ["O", 0.2571, 0.2218, 0.0146], ["O", 0.5542, 0.0537, 0.7756], ["Ga", 0.873, 0.0156, 0.1677], ["O", 0.4884, 0.2249, 0.6306], ["Al", 0.3237, 0.6428, 0.9525], ["Ga", 0.8528, 0.7174, 0.5111], ["O", 0.9577, 0.8267, 0.5764], ["Al", 0.2331, 0.7052, 0.376], ["Ga", 0.8516, 0.2328, 0.5624], ["O", 0.0157, 0.2584, 0.5956], ["Ga", 0.4969, 0.9889, 0.9155], ["Ga", 0.6019, 0.7685, 0.5468], ["O", 0.0866, 0.1795, 0.3169], ["O", 0.8632, 0.4133, 0.1853], ["Ga", 0.3288, 0.772, 0.6842], ["Ga", 0.2378, 0.9322, 0.3041], ["Ga", 0.7115, 0.9603, 0.4064], ["O", 0.0561, 0.3443, 0.1177], ["O", 0.7328, 0.7973, 0.4044], ["Ga", 0.3553, 0.3208, 0.6085], ["O", 0.9745, 0.6789, 0.7901], ["Al", 0.6847, 0.6848, 0.3026], ["O", 0.0063, 0.4103, 0.3703], ["Ga", 0.9707, 0.0839, 0.4014], ["O", 0.7743, 0.7198, 0.167], ["O", 0.2104, 0.7287, 0.0343], ["N", 0.2491, 0.6608, 0.8002], ["O", 0.5171, 0.1068, 0.0415], ["Ga", 0.2922, 0.559, 0.5509], ["O", 0.6569, 0.3904, 0.5265], ["Ga", 0.0132, 0.7907, 0.2917], ["O", 0.3075, 0.5661, 0.3849], ["Al", 0.6036, 0.2328, 0.0209], ["O", 0.8374, 0.5511, 0.523], ["O", 0.1634, 0.8672, 0.6817], ["O", 0.2407, 0.3619, 0.2652], ["Al", 0.6121, 0.206, 0.754], ["O", 0.0702, 0.0382, 0.5294], ["Al", 0.9807, 0.2884, 0.2564], ["N", 0.781, 0.7314, 0.9342], ["Ga", 0.2471, 0.2069, 0.3472], ["Al", 0.7106, 0.4444, 0.173], ["O", 0.0018, 0.8202, 0.1212], ["O", 0.8252, 0.0153, 0.5117], ["Ga", 0.7082, 0.4618, 0.8881], ["O", 0.501, 0.3302, 0.9735], ["N", 0.4516, 0.9636, 0.2075], ["O", 0.9188, 0.6779, 0.3626], ["O", 0.3579, 0.935, 0.73], ["N", 0.7479, 0.7719, 0.6396], ["O", 0.8599, 0.4043, 0.9267], ["N", 0.653, 0.5226, 0.0364], ["O", 0.497, 0.7859, 0.6714], ["O", 0.8062, 0.9793, 0.7913], ["O", 0.9898, 0.5796, 0.0549], ["Ga", 0.2205, 0.2606, 0.86], ["Ga", 0.434, 0.7972, 0.1727], ["N", 0.718, 0.0224, 0.2474], ["Ga", 0.7536, 0.8916, 0.9249], ["Ga", 0.5369, 0.4958, 0.4833], ["Ga", 0.1074, 0.7588, 0.7964], ["O", 0.6089, 0.3685, 0.7807], ["O", 0.848, 0.0032, 0.0083], ["O", 0.0951, 0.3832, 0.8463], ["Ga", 0.8914, 0.7101, 0.0572], ["Ga", 0.5991, 0.9828, 0.1398], ["O", 0.4465, 0.4587, 0.1728], ["O", 0.3373, 0.0085, 0.9466], ["O", 0.9518, 0.1787, 0.8361], ["O", 0.1264, 0.9023, 0.894], ["O", 0.3717, 0.189, 0.2217], ["O", 0.7221, 0.5287, 0.3047], ["O", 0.7342, 0.5513, 0.753], ["O", 0.8909, 0.1792, 0.1716], ["Ga", 0.4662, 0.0182, 0.3691], ["Al", 0.3489, 0.084, 0.0967], ["Ga", 0.1448, 0.1585, 0.6059], ["O", 0.2139, 0.9873, 0.1487], ["N", 0.8585, 0.2189, 0.3956], ["Ga", 0.1438, 0.8752, 0.0516], ["N", 0.4291, 0.4814, 0.6086], ["Al", 0.8352, 0.1043, 0.8873], ["O", 0.3226, 0.7893, 0.2842], ["Al", 0.4961, 0.4712, 0.03], ["Al", 0.7569, 0.4664, 0.6242], ["Ga", 0.0959, 0.3821, 0.5084], ["Al", 0.0951, 0.885, 0.5439], ["N", 0.5577, 0.941, 0.4924], ["N", 0.1419, 0.5104, 0.5973], ["O", 0.9514, 0.9571, 0.2964], ["O", 0.4633, 0.3832, 0.383], ["O", 0.5669, 0.7154, 0.2094], ["Al", 0.5984, 0.241, 0.5226], ["N", 0.3091, 0.3626, 0.7673], ["Ga", 0.1883, 0.493, 0.7555], ["O", 0.243, 0.5062, 0.0439], ["Ga", 0.8828, 0.5166, 0.3618], ["Ga", 0.457, 0.4405, 0.7783], ["Ga", 0.5001, 0.9579, 0.6522]]}, "structure_after_r2scan": {"lattice_angstrom": [[11.694, -0.073, -0.346], [-0.073, 11.41, -0.024], [-0.346, -0.024, 11.096]], "sites_fractional": [["Al", 0.9358, 0.433, 0.0553], ["O", 0.5634, 0.1703, 0.3853], ["O", 0.5877, 0.6408, 0.4422], ["O", 0.6974, 0.1917, 0.9029], ["Ga", 0.8353, 0.9209, 0.6472], ["N", 0.1434, 0.8403, 0.4043], ["O", 0.8529, 0.354, 0.6672], ["Al", 0.3582, 0.4549, 0.2916], ["Ga", 0.7521, 0.1903, 0.2645], ["Ga", 0.9507, 0.3289, 0.8003], ["Ga", 0.8226, 0.6902, 0.7751], ["O", 0.2042, 0.1209, 0.758], ["O", 0.3907, 0.7419, 0.0342], ["Al", 0.2382, 0.977, 0.815], ["N", 0.2338, 0.2656, 0.5051], ["Ga", 0.6477, 0.7045, 0.0453], ["O", 0.4304, 0.5453, 0.9147], ["N", 0.5978, 0.8785, 0.9898], ["O", 0.3175, 0.0527, 0.4014], ["O", 0.6998, 0.1889, 0.624], ["N", 0.6446, 0.29, 0.1763], ["Ga", 0.2026, 0.352, 0.0978], ["O", 0.1294, 0.6609, 0.2659], ["Ga", 0.1268, 0.608, 0.115], ["O", 0.2959, 0.7151, 0.5402], ["Ga", 0.5045, 0.2784, 0.2576], ["O", 0.2467, 0.2256, 0.0136], ["O", 0.5507, 0.0558, 0.7756], ["Ga", 0.8656, 0.0117, 0.1724], ["O", 0.4892, 0.2286, 0.6254], ["Al", 0.3076, 0.6362, 0.9589], ["Ga", 0.8571, 0.7247, 0.5109], ["O", 0.9611, 0.8372, 0.5814], ["Al", 0.2406, 0.7067, 0.38], ["Ga", 0.8503, 0.2184, 0.5628], ["O", 0.0204, 0.2542, 0.5954], ["Ga", 0.481, 0.9752, 0.9061], ["Ga", 0.608, 0.7695, 0.5456], ["O", 0.086, 0.1834, 0.3111], ["O", 0.8577, 0.4031, 0.1813], ["Ga", 0.3358, 0.763, 0.6953], ["Ga", 0.2438, 0.9313, 0.3167], ["Ga", 0.7131, 0.9646, 0.4103], ["O", 0.0475, 0.348, 0.1146], ["O", 0.7339, 0.8004, 0.402], ["Ga", 0.3581, 0.3206, 0.6064], ["O", 0.9784, 0.6808, 0.7918], ["Al", 0.6846, 0.6857, 0.2991], ["O", 0.0048, 0.4125, 0.3646], ["Ga", 0.9785, 0.0907, 0.3977], ["O", 0.7728, 0.7297, 0.1674], ["O", 0.1696, 0.7207, 0.0086], ["N", 0.2476, 0.6547, 0.7979], ["O", 0.5228, 0.1001, 0.0373], ["Ga", 0.2942, 0.5528, 0.549], ["O", 0.6565, 0.398, 0.5225], ["Ga", 0.0196, 0.7964, 0.2963], ["O", 0.3146, 0.5666, 0.3797], ["Al", 0.5987, 0.2302, 0.0175], ["O", 0.8476, 0.5575, 0.5238], ["O", 0.1783, 0.8686, 0.6881], ["O", 0.2433, 0.3586, 0.2612], ["Al", 0.6106, 0.2059, 0.7517], ["O", 0.0765, 0.0383, 0.5262], ["Al", 0.9742, 0.2887, 0.2511], ["N", 0.7812, 0.735, 0.93], ["Ga", 0.2475, 0.2067, 0.343], ["Al", 0.7131, 0.4426, 0.1729], ["O", 0.0001, 0.8279, 0.1239], ["O", 0.8254, 0.0269, 0.5234], ["Ga", 0.7101, 0.4611, 0.8818], ["O", 0.4966, 0.3289, 0.9681], ["N", 0.458, 0.962, 0.2069], ["O", 0.9274, 0.6854, 0.3653], ["O", 0.3743, 0.9207, 0.7582], ["N", 0.7562, 0.7737, 0.6381], ["O", 0.8602, 0.4054, 0.9178], ["N", 0.6543, 0.522, 0.0317], ["O", 0.5022, 0.7835, 0.6671], ["O", 0.7917, 0.9848, 0.79], ["O", 0.9734, 0.5816, 0.0681], ["Ga", 0.224, 0.2589, 0.8553], ["Ga", 0.4329, 0.7964, 0.1811], ["N", 0.7177, 0.0219, 0.2474], ["Ga", 0.7398, 0.8921, 0.917], ["Ga", 0.5329, 0.4998, 0.4916], ["Ga", 0.1136, 0.7545, 0.8108], ["O", 0.6053, 0.3692, 0.7823], ["O", 0.8352, 0.9992, 0.01], ["O", 0.0989, 0.3797, 0.8382], ["Ga", 0.8887, 0.7191, 0.0614], ["Ga", 0.5978, 0.978, 0.1339], ["O", 0.4498, 0.4524, 0.1752], ["O", 0.3334, 0.0113, 0.9528], ["O", 0.941, 0.1769, 0.8364], ["O", 0.1232, 0.9093, 0.8928], ["O", 0.3736, 0.1852, 0.2204], ["O", 0.7345, 0.5358, 0.3001], ["O", 0.7413, 0.5493, 0.7457], ["O", 0.885, 0.1754, 0.1659], ["Ga", 0.4727, 0.0229, 0.3689], ["Al", 0.3548, 0.0694, 0.1055], ["Ga", 0.1497, 0.1608, 0.6034], ["O", 0.2192, 0.9802, 0.1551], ["N", 0.8645, 0.2177, 0.393], ["Ga", 0.1388, 0.8749, 0.0529], ["N", 0.43, 0.482, 0.6144], ["Al", 0.8277, 0.1077, 0.8928], ["O", 0.3339, 0.7954, 0.3018], ["Al", 0.5, 0.4678, 0.0334], ["Al", 0.7681, 0.4675, 0.6153], ["Ga", 0.0961, 0.3757, 0.5046], ["Al", 0.0979, 0.8873, 0.5504], ["N", 0.5649, 0.9393, 0.4937], ["N", 0.1464, 0.5089, 0.5867], ["O", 0.9496, 0.9562, 0.3042], ["O", 0.4615, 0.378, 0.3886], ["O", 0.5657, 0.7089, 0.1967], ["Al", 0.5947, 0.251, 0.5203], ["N", 0.3088, 0.3612, 0.765], ["Ga", 0.1899, 0.4897, 0.75], ["O", 0.2335, 0.5101, 0.0501], ["Ga", 0.8918, 0.5244, 0.3649], ["Ga", 0.4547, 0.4356, 0.7916], ["Ga", 0.5057, 0.951, 0.6529]]}, "run_times": ["r²SCAN and HSE06 on the channel's crystal in our DFT code (4 atoms): 11 s on 16 vCPUs (Intel Xeon).", "melt, quench and vibrations of the glass with PET-MAD, 6 runs (125 atoms): 2,813 to 3,602 s each on 4 vCPUs (AMD EPYC).", "r²SCAN relaxation of the glass in our DFT code, 6 runs (125 atoms): 126 to 528 s each on 16 vCPUs (AMD EPYC, Intel Xeon).", "levels of the glass in our DFT code, once with HSE06 and twice with dielectric-dependent PBE0, 6 runs (125 atoms): 304 to 1,065 s each on 16 vCPUs (AMD EPYC, Intel Xeon).", "melt and quench of the insulator on the channel with PET-MAD, 10 runs (311 atoms): 1,189 to 2,128 s each on 16 vCPUs (AMD EPYC).", "r²SCAN relaxation of the stack in our DFT code, 10 runs (401 atoms): 389 to 1,259 s each on 16 vCPUs (AMD EPYC, Intel Xeon)."]}